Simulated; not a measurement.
{"material": "amorphous SiO₂/largely crystalline HfO₂ with an oxide layer of 50% C and 50% Ta", "family": "dipole layers between amorphous silica and largely crystalline hafnia", "design": {"dopant": "Ta", "codopant": "C", "share": 50}, "added_cations_1e14_per_cm2": {"C": 3.63, "Ta": 3.63}, "method": "Learned potentials made this structure. NEP89 quenched the two films, and PET-MAD relaxed them, and then, with every mass set to 25 u, melted the middle of the stack at 5000 K, held it at 3200 K for 4.5 ps, cooled it to 1400 K in 9 ps and then to 100 K, and relaxed it. r²SCAN at 500 eV (PAW, Γ point, dipole correction) then relaxed it for up to 12 steps, towards 0.12 eV/Å. Atoms tagged 0 stayed where the potentials put them, and those tagged 2 moved as one body. The undoped stacks' and crystalline oxides' values were calculated beforehand in the DFT code, with the same PAW files. A threshold shift is the vacuum step of a blank, which is the same stack with a layer of HfO₂, less this stack's. In trials with C alone, no chain of bonds joined the silica to the hafnia in 12 of 16 cells. The shift of such a cell is that of two separate faces with the oxide between them, and not of a bonded gate stack. About half of the carbon was free CO₂.", "check_against_measurements": "This method missed its check: for six elements, differences between mean shifts were 0.32 V off, where 0.25 was allowed and predicting no change gives 0.44. That supports a large change's direction, and not its size. The other quantities are unchecked.", "limits": "There is no silicon channel, gate metal or fixed charge, and the layer was put at the interface by hand. The potentials have no explicit long-range electrostatics. PET-MAD's energies favour large dipoles more than r²SCAN's do, so it probably exaggerates differences between layers. The slab's free faces can set its gap. The melt's height is fixed by an assumed volume for each oxide, which the added thickness mostly repeats.", "note": "This is one small glass. Its step scatters from glass to glass by 0.6 to 1.2 V, depending on the layer, so only the mean of many is a prediction. A state's shares are as the DFT code divides it among the atoms, and another division would give other shares.", "zero_of_the_shifts": "The blank only adds HfO₂ to HfO₂, which should shift nothing, yet its vacuum step lies 0.26 ± 0.05 V from that of the stack with no layer, for an unknown cause. So the zero of these shifts is unsure by about that much, and those from the blank were mostly more negative than the measured ones.", "threshold_shift_of_all_cells_V": {"mean": -0.28, "standard_error": 0.088, "cells": 122, "mean_from_the_stack_with_no_layer": -0.017}, "r2SCAN": {"vacuum_step_hafnia_less_silica_eV": -0.82, "slab_gap_eV": 4.019, "highest_filled_state_shares": {"O": 0.95, "Si": 0.0, "Hf": 0.05, "C": 0.0, "Ta": 0.0}, "lowest_empty_state_shares": {"O": 0.41, "Si": 0.04, "Hf": 0.02, "C": 0.01, "Ta": 0.53}, "threshold_shift_V": -0.971, "largest_force_left_eV_per_angstrom": 0.343, "dopants": {"C": {"effective_coordination_number": 2.0, "oxygen_bond_angstrom": 1.162, "share_of_its_oxygens_on_Si": 0.0, "share_of_its_oxygens_on_Hf": 0.12}, "Ta": {"effective_coordination_number": 5.11, "oxygen_bond_angstrom": 1.948, "share_of_its_oxygens_on_Si": 0.13, "share_of_its_oxygens_on_Hf": 0.53}}, "Si_O_Si_bridges": 47, "oxygens_on_one_Si": 2, "O_O_bonds": 0}, "structure_from_the_learned_potentials": {"cell_angstrom": [10.5, 10.5, 30.0], "elements": "O O Si O Si O Si O O O O Si O Si O O Si O O O O O O Si O O O O Si O O O Si Si Si O O Si O O Si O Si O O Si Si O O Si O Si Si O Si Si O O O O O O O O O O O Si O O Si Si Hf O O Hf O Hf Hf O O O O O O Hf O Hf O O O O O Hf Hf O Hf Hf O O Hf Hf O O Hf Hf Hf O O Hf O Hf O O O O O O Hf Hf O O O Hf O Hf O O O O O O O O O O O O Hf O O O Hf Hf C O Ta O C O C O Ta O O O O O C O O O O O Ta O O O O Ta", "tags": "11100011000100101010111111001111011110100100110001010000101110011011010122222211221222221121222212211121121121211122221212121121112111112112112111111111111111111111111111", "positions_angstrom": [[7.338, 2.862, 10.285], [3.513, 5.617, 9.874], [0.604, 6.317, 10.821], [10.055, 2.446, 8.941], [4.059, 4.326, 5.991], [10.076, 6.903, 7.782], [3.463, 6.251, 11.362], [8.329, 1.558, 12.375], [9.13, 8.247, 5.904], [6.52, 6.773, 7.746], [8.006, 0.011, 5.836], [4.453, 8.831, 10.45], [5.602, 4.932, 5.925], [1.937, 6.441, 5.683], [1.188, 7.398, 9.741], [5.473, 0.71, 6.573], [6.382, 5.502, 11.869], [7.048, 4.171, 7.978], [7.248, 6.839, 12.198], [9.766, 10.467, 7.689], [8.924, 0.355, 10.118], [5.446, 7.883, 9.664], [3.516, 9.648, 9.41], [3.051, 0.707, 9.421], [4.876, 3.467, 9.358], [9.84, 6.994, 11.581], [3.003, 5.303, 5.145], [2.064, 6.485, 7.308], [8.988, 0.204, 11.717], [7.088, 4.168, 12.551], [2.088, 3.441, 9.375], [4.767, 5.673, 12.2], [3.913, 1.186, 6.417], [8.382, 7.729, 11.422], [6.436, 3.909, 9.434], [5.382, 9.849, 11.316], [1.889, 5.967, 11.82], [9.46, 9.825, 6.199], [6.507, 5.297, 10.268], [7.665, 1.368, 8.03], [1.809, 9.397, 5.94], [8.043, 7.844, 9.826], [6.841, 5.403, 6.922], [6.835, 9.361, 7.949], [8.404, 9.23, 12.075], [0.503, 3.434, 9.826], [6.793, 7.977, 8.804], [0.389, 10.054, 5.415], [3.007, 0.001, 5.708], [4.844, 0.793, 11.795], [3.948, 2.685, 5.699], [3.477, 4.239, 9.035], [1.074, 7.456, 8.143], [0.328, 6.162, 5.378], [9.141, 1.09, 8.705], [9.542, 6.713, 6.256], [1.866, 1.903, 12.95], [3.537, 4.511, 7.472], [4.014, 1.395, 10.544], [5.864, 1.92, 12.225], [0.087, 4.995, 10.004], [3.166, 1.264, 7.863], [1.465, 8.93, 7.503], [0.311, 2.798, 11.295], [3.576, 7.866, 11.397], [2.218, 7.992, 5.178], [0.032, 0.244, 12.2], [7.232, 2.661, 11.901], [8.254, 5.712, 6.143], [1.636, 0.819, 10.246], [6.946, 0.243, 7.079], [1.021, 1.396, 11.663], [9.851, 8.78, 24.418], [2.847, 2.283, 22.849], [8.096, 4.687, 24.844], [8.1, 0.873, 23.329], [9.845, 2.285, 22.846], [4.598, 0.873, 23.332], [1.019, 10.343, 19.463], [2.998, 1.099, 19.359], [2.848, 7.531, 22.833], [1.099, 9.925, 24.85], [9.831, 3.84, 19.176], [8.102, 9.929, 24.85], [9.849, 5.004, 23.03], [6.35, 8.782, 24.422], [6.348, 10.258, 23.04], [1.101, 6.119, 23.312], [6.303, 9.123, 19.144], [8.076, 1.151, 21.177], [4.596, 9.929, 24.855], [6.254, 1.119, 19.484], [9.854, 7.531, 22.83], [2.85, 3.536, 24.431], [6.348, 3.54, 24.426], [8.097, 2.243, 24.802], [4.651, 5.189, 19.083], [9.847, 3.538, 24.428], [9.85, 10.258, 23.034], [9.866, 6.317, 19.239], [2.8, 2.539, 20.749], [4.602, 10.232, 19.625], [4.6, 2.241, 24.806], [1.1, 3.716, 21.103], [6.355, 7.71, 20.672], [1.099, 0.872, 23.328], [9.824, 2.501, 20.745], [1.119, 6.356, 21.15], [1.099, 7.483, 24.788], [9.856, 7.779, 20.673], [1.099, 4.681, 24.846], [1.025, 4.998, 19.551], [2.837, 6.081, 19.215], [4.605, 8.842, 21.062], [6.349, 5.005, 23.024], [8.102, 7.489, 24.784], [6.344, 2.284, 22.846], [2.851, 5.002, 23.032], [2.854, 7.674, 20.666], [8.1, 6.122, 23.31], [9.846, 9.144, 19.07], [4.6, 4.686, 24.846], [8.107, 6.37, 21.149], [2.849, 8.78, 24.42], [1.125, 1.143, 21.14], [6.348, 2.583, 20.821], [1.095, 2.238, 24.803], [4.623, 6.351, 21.046], [8.106, 8.884, 20.903], [6.421, 6.188, 19.201], [6.351, 7.534, 22.832], [1.095, 8.851, 20.925], [2.715, 3.222, 16.026], [8.068, 3.722, 21.046], [4.572, 3.666, 20.507], [6.827, 3.49, 18.838], [4.602, 7.488, 24.784], [0.762, 5.425, 14.531], [8.193, 5.073, 19.519], [2.849, 10.256, 23.037], [6.117, 7.779, 15.278], [4.563, 1.158, 21.261], [4.599, 6.12, 23.311], [8.135, 10.359, 19.436], [1.899, 5.566, 14.628], [4.004, 8.481, 15.929], [3.211, 1.839, 14.242], [9.188, 3.534, 15.599], [5.062, 8.127, 15.614], [2.114, 3.342, 18.808], [0.498, 7.72, 16.468], [6.206, 3.13, 16.063], [4.527, 4.08, 16.06], [9.805, 1.09, 19.361], [2.887, 9.106, 19.174], [4.744, 5.662, 16.962], [1.205, 6.977, 17.018], [10.301, 8.438, 15.894], [8.768, 4.337, 16.302], [1.292, 0.747, 17.606], [4.378, 3.311, 14.192], [7.684, 0.819, 17.483], [4.063, 0.523, 13.187], [8.352, 5.158, 17.023], [6.287, 1.976, 17.628], [3.051, 5.709, 14.731], [4.681, 0.862, 17.515], [4.432, 3.335, 17.85], [2.939, 0.788, 15.702], [2.784, 1.788, 17.475]]}, "structure_after_r2SCAN": {"cell_angstrom": [10.5, 10.5, 30.0], "elements": "O O Si O Si O Si O O O O Si O Si O O Si O O O O O O Si O O O O Si O O O Si Si Si O O Si O O Si O Si O O Si Si O O Si O Si Si O Si Si O O O O O O O O O O O Si O O Si Si Hf O O Hf O Hf Hf O O O O O O Hf O Hf O O O O O Hf Hf O Hf Hf O O Hf Hf O O Hf Hf Hf O O Hf O Hf O O O O O O Hf Hf O O O Hf O Hf O O O O O O O O O O O O Hf O O O Hf Hf C O Ta O C O C O Ta O O O O O C O O O O O Ta O O O O Ta", "tags": "11100011000100101010111111001111011110100100110001010000101110011011010122222211221222221121222212211121121121211122221212121121112111112112112111111111111111111111111111", "positions_angstrom": [[7.262, 2.813, 10.295], [3.492, 5.592, 9.887], [0.594, 6.307, 10.836], [10.055, 2.446, 8.941], [4.059, 4.326, 5.991], [10.076, 6.903, 7.782], [3.445, 6.244, 11.373], [8.265, 1.515, 12.359], [9.13, 8.247, 5.904], [6.52, 6.773, 7.746], [8.006, 0.011, 5.836], [4.459, 8.815, 10.422], [5.602, 4.932, 5.925], [1.937, 6.441, 5.683], [1.178, 7.377, 9.74], [5.473, 0.71, 6.573], [6.345, 5.469, 11.88], [7.048, 4.171, 7.978], [7.229, 6.796, 12.194], [9.766, 10.467, 7.689], [8.888, 0.341, 10.1], [5.436, 7.854, 9.64], [3.521, 9.632, 9.38], [3.034, 0.682, 9.421], [4.855, 3.43, 9.341], [9.823, 6.986, 11.578], [3.003, 5.303, 5.145], [2.064, 6.485, 7.308], [8.922, 0.165, 11.698], [7.022, 4.12, 12.556], [2.086, 3.411, 9.362], [4.734, 5.647, 12.216], [3.913, 1.186, 6.417], [8.355, 7.695, 11.423], [6.41, 3.889, 9.428], [5.419, 9.851, 11.226], [1.876, 5.975, 11.834], [9.46, 9.825, 6.199], [6.47, 5.265, 10.276], [7.665, 1.368, 8.03], [1.809, 9.397, 5.94], [8.035, 7.818, 9.824], [6.841, 5.403, 6.922], [6.835, 9.361, 7.949], [8.333, 9.198, 12.062], [0.518, 3.403, 9.854], [6.793, 7.977, 8.804], [0.389, 10.054, 5.415], [3.007, 0.001, 5.708], [4.806, 0.724, 11.819], [3.948, 2.685, 5.699], [3.467, 4.224, 9.036], [1.074, 7.456, 8.143], [0.328, 6.162, 5.378], [9.141, 1.09, 8.705], [9.542, 6.713, 6.256], [1.823, 1.635, 13.025], [3.537, 4.511, 7.472], [3.948, 1.362, 10.594], [5.785, 1.877, 12.28], [0.092, 4.959, 10.05], [3.166, 1.264, 7.863], [1.465, 8.93, 7.503], [0.387, 2.744, 11.324], [3.584, 7.858, 11.379], [2.218, 7.992, 5.178], [-0.036, 0.166, 12.163], [7.15, 2.612, 11.911], [8.254, 5.712, 6.143], [1.602, 0.746, 10.225], [6.946, 0.243, 7.079], [1.004, 1.29, 11.67], [9.848, 7.312, 24.627], [2.845, 0.815, 23.058], [8.094, 3.219, 25.053], [8.097, -0.596, 23.538], [9.843, 0.817, 23.055], [4.596, -0.596, 23.541], [1.018, 8.894, 19.601], [3.136, -0.276, 19.455], [2.845, 6.062, 23.042], [1.096, 8.456, 25.059], [9.84, 2.393, 19.404], [8.1, 8.461, 25.059], [9.847, 3.535, 23.239], [6.347, 7.313, 24.631], [6.345, 8.789, 23.249], [1.098, 4.65, 23.521], [6.301, 7.702, 19.374], [8.029, -0.31, 21.331], [4.593, 8.46, 25.064], [6.13, -0.276, 19.594], [9.852, 6.063, 23.039], [2.847, 2.068, 24.64], [6.346, 2.071, 24.635], [8.094, 0.775, 25.01], [4.633, 3.809, 19.407], [9.845, 2.069, 24.637], [9.848, 8.789, 23.243], [9.888, 4.873, 19.453], [2.824, 1.058, 20.938], [4.592, 8.77, 19.863], [4.598, 0.773, 25.015], [1.116, 2.247, 21.316], [6.377, 6.282, 20.906], [1.097, -0.596, 23.537], [9.837, 1.049, 20.951], [1.112, 4.913, 21.378], [1.096, 6.014, 24.997], [9.849, 6.335, 20.882], [1.097, 3.213, 25.055], [1.023, 3.548, 19.794], [2.795, 4.676, 19.43], [4.598, 7.388, 21.287], [6.346, 3.536, 23.233], [8.099, 6.02, 24.992], [6.342, 0.815, 23.054], [2.848, 3.533, 23.241], [2.819, 6.246, 20.895], [8.097, 4.653, 23.519], [9.822, 7.717, 19.26], [4.598, 3.217, 25.055], [8.127, 4.935, 21.374], [2.846, 7.311, 24.629], [1.171, -0.331, 21.291], [6.357, 1.12, 21.013], [1.092, 0.77, 25.012], [4.597, 4.908, 21.269], [8.109, 7.451, 21.098], [6.436, 4.751, 19.48], [6.348, 6.066, 23.04], [1.074, 7.418, 21.104], [2.781, 2.167, 16.329], [8.082, 2.269, 21.288], [4.58, 2.224, 20.763], [6.895, 2.041, 19.077], [4.6, 6.019, 24.992], [0.526, 4.799, 14.428], [8.201, 3.618, 19.763], [2.846, 8.787, 23.246], [6.324, 6.314, 15.461], [4.556, -0.319, 21.475], [4.597, 4.652, 23.52], [8.127, 8.925, 19.609], [1.638, 4.983, 14.697], [4.524, 7.346, 16.519], [3.031, 1.24, 14.413], [9.469, 2.4, 15.813], [5.424, 6.825, 16.002], [2.122, 1.912, 19.004], [-0.066, 7.327, 16.394], [6.31, 1.903, 16.311], [4.671, 2.912, 16.398], [9.813, -0.344, 19.547], [2.878, 7.692, 19.407], [4.788, 4.47, 17.316], [0.809, 6.697, 16.843], [9.566, 7.94, 15.927], [8.916, 3.099, 16.541], [1.384, -0.658, 17.763], [4.32, 2.656, 14.494], [7.667, -0.602, 17.667], [4.045, 0.239, 13.162], [8.366, 3.828, 17.276], [6.3, 0.6, 17.773], [2.752, 5.156, 14.97], [4.649, -0.349, 17.407], [4.499, 2.034, 18.128], [2.726, -0.13, 15.605], [2.809, 0.492, 17.593]]}, "run_times": ["melt and quench of 2 cells with the learned potential PET-MAD, 64 runs (170 atoms): 2,721 to 7,234 s each on 4 vCPUs (AMD EPYC, Intel Xeon).", "r²SCAN relaxation, 125 runs (170 atoms): 143 to 1,451 s each on 16 vCPUs (AMD EPYC, Intel Xeon).", "HSE06 single point, 4 runs (170 atoms): 526 to 774 s each on 16 vCPUs (AMD EPYC, Intel Xeon)."]}